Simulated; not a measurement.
{"formula": "SrCaZn2Sn2", "space_group": "P-3m1", "property": "band gap", "method": {"name": "HSE06, without phonons or spin–orbit coupling, but for the values that name the coupling", "program": "dft", "known_error": "In our tests HSE06 closed several narrow gaps, of up to 0.3 eV, and an optical one of 0.75 eV. A zero can also be false where the real crystal has a lower symmetry."}, "structure": {"cell": {"a": 4.578, "c": 8.783}, "sites": [["Sr", "1a", 0, 0, 0], ["Ca", "1b", 0, 0, 0.5], ["Zn", "2d", "1/3", "2/3", 0.2745], ["Sn", "2d", "1/3", "2/3", 0.7394]], "relaxed_in": "r²SCAN", "starting_structure": "a calculated one from the Open Quantum Materials Database"}, "values": {"band_gap_eV": 0.0, "band_gap_with_spin_orbit_eV": 0.0}, "ground_state": {"method": "r²SCAN", "program": "dft", "energy_above_hull_meV_per_atom": 10, "band_gap_eV": 0.0, "band_gap_with_spin_orbit_eV": 0.0, "magnetic_order": "none"}, "notes_on_the_results": {"notes": ["The valence and conduction bands overlap, by at least 0.32 eV.", "When HSE06 is made self-consistent with spin–orbit coupling, any gap is still under 0.05 eV.", "The remaining notes are on the crystal's structure and ground state.", "The crystal's relaxation began in space group P3m1 with 6 atoms in the primitive cell, and ended within 0.03 Å of the higher symmetry of space group P-3m1."]}, "run_times": {"this_property": ["HSE06 single point with band energies (6 atoms, 108 k-points, bands at 2 k-points): 23 s on 16 vCPUs (AMD EPYC).", "HSE06+SOC single point (6 atoms, 108 k-points): 65 s on 16 vCPUs (AMD EPYC).", "Together these used 23 vCPU-minutes."]}}